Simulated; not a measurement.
{"formula": "EuCu3Mn4O12", "space_group": "Im-3", "property": "band gap", "method": {"name": "HSE06, without phonons or spin–orbit coupling", "program": "dft", "known_error": "In our tests HSE06 and r²SCAN disagreed on which magnets are half-metals, as on Co₂MnSi and Co₂FeSi, and we have no test of one spin's gap against measurement."}, "notes": ["HSE06 exaggerates a metal's splitting of the spins, and can make a half-metal of one that really has no such gap, or no moments.", "The calculation keeps the crystal's symmetry, so it could miss a gap that needs orbitals or charges to order, or atoms to pair.", "The remaining notes are on the crystal's structure and ground state.", "r²SCAN puts Eu's filled 4f levels too high, which narrows the gap of a compound of divalent Eu or closes it, and its volume can be 5% too small. It also binds trivalent Eu too weakly, by about 0.6 eV for each Eu atom beyond its usual error, in our test against measurement.", "r²SCAN+U can choose the wrong magnetic order, or give one to a crystal that really has none."], "caution": "Some of these results are doubtful; see the notes after them.", "values": {"band_gap_eV": 0.0, "gap_of_one_spin_eV": 2.47, "sizes_of_the_largest_moments_within_atomic_spheres_μB": {"Eu": 5.96, "Mn": 2.91, "Cu": 0.73}}, "structure": {"cell": {"a": 7.27}, "sites": [["Eu", "2a", 0, 0, 0], ["Cu", "6b", 0, 0.5, 0.5], ["Mn", "8c", 0.25, 0.25, 0.25], ["O", "24g", 0, 0.1795, 0.301]], "relaxed_in": "r²SCAN+U (U = 1.7 eV on Mn)", "starting_structure": "a calculated one from the Materials Project"}, "ground_state": {"method": "r²SCAN+U", "program": "dft", "energy_above_hull_meV_per_atom": 0, "band_gap_eV": 0.0, "magnetic_order": "ferrimagnetic", "kind_of_order_is_decided_in_this_method": false}, "notes_on_the_results": {"notes": ["It is a half-metal in HSE06: the minority spin has a gap of 2.47 eV, with the Fermi level about 1.7 eV above the gap's lower edge.", "In r²SCAN+U it isn't a half-metal.", "HSE06's run for the gap ends with other moments than the ground state's: the net moment per formula unit goes from 3.67 to 4.00 μB.", "The remaining notes are on the crystal's structure and ground state.", "Its Eu has a moment of about 6 μB, which marks it as trivalent, or nearly so. The real trivalent ion has no moment in its ground state, since its orbital moment, which is left out here, cancels its spin. r²SCAN+U also puts its one empty majority-spin 4f level at or just above the Fermi level, which closes any real gap or makes it far too narrow.", "The magnetic order is undecided, since the states that were compared may fill their orbitals differently.", "A distortion to a lower symmetry shifts atoms by up to 0.01 Å, which is averaged out in the structure that is given.", "The crystal comes out as a metal with its U, which suits insulators: a U favours moments, and an order of charges or orbitals that would open a gap can be missed."]}, "run_times": {"this_property": ["HSE06 single point with band energies, 2 runs (20 atoms, 5×5×5 k-mesh, bands at 5 k-points, spin-polarised): 8.5 to 24 min each on 16 vCPUs (AMD EPYC).", "PBEsol+U single point, 6 runs (20 atoms, 3×3×3 k-mesh, spin-polarised): 11 to 23 s each on 4 vCPUs (AMD EPYC), summing to 1.9 min.", "PBEsol+U search for the lowest filling of the orbitals (20 atoms, 3×3×3 k-mesh, spin-polarised, light settings): 2.0 min on 4 vCPUs (AMD EPYC).", "Together these used 8.9 vCPU-hours."]}}